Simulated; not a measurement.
{"formula": "MgAg14Au", "space_group": "Amm2", "property": "Mössbauer parameters", "of": {"nucleus": "197Au"}, "method": {"name": "r²SCAN", "program": "dft", "known_error": "Those of linear gold(I) were 11 to 38% too small, and those of square-planar gold(III) up to 1.9 mm/s off, most of all where the measured one is near zero."}, "notes": ["Spin–orbit coupling is left out, which can move the gradients at and beside Au. In our tests it moved some heavy elements' by next to nothing, and Bi's in Bi₂Se₃ by over half."], "structure": {"cell": {"a": 9.53, "b": 5.773, "c": 10.08}, "sites": [["Mg", "2a", 0, 0, 0], ["Ag", "2b", 0.5, 0, 0.1675], ["Ag", "2b", 0.5, 0, 0.6673], ["Ag", "4c", 0.2496, 0, 0.3333], ["Ag", "4c", 0.2515, 0, 0.8338], ["Ag", "4d", 0, 0.249, 0.7505], ["Ag", "4e", 0.5, 0.2497, 0.4177], ["Ag", "8f", 0.2501, 0.2492, 0.0836], ["Au", "2a", 0, 0, 0.5009]], "relaxed_in": "r²SCAN", "starting_structure": "a calculated one from the Alexandria database"}, "values": {"sites": {"Au": {"isomer_shift_mm_per_s": null, "quadrupole_splitting_mm_per_s": 0.78, "Vzz_1e21_V_per_m2": 7.35, "asymmetry": 0.05, "Vzz_axis": "along b (towards a neighbouring Mg)"}}}, "ground_state": {"method": "r²SCAN", "program": "dft", "energy_above_hull_meV_per_atom": 26, "magnetic_order": "none"}, "notes_on_the_results": {"notes": ["The parameters are for atoms at rest. Velocities are for the γ ray of 77.3 keV. The splitting has the sign of eQVzz, for the ground level's tabulated quadrupole moment Q of +547 mb (Stone, IAEA, INDC(NDS)-0833, 2021).", "At Au the isomer shift comes out as +1.91 mm/s.", "At Au, a coarser mesh of k-points changes the quadrupole splitting by 0.18 mm/s.", "By Löwdin's projections in the DFT code, Au's d orbitals hold 9.81 electrons, and dxy + dx²−y² − (dxz + dyz)/2 − dz² is 0.00, with z along the axis of Vzz. These counts move charge from anions to cations, so they compare only between sites with like neighbours, and to about 0.03 electron. A positive imbalance makes Vzz more positive, but uneven p orbitals, which aren't counted, often outweigh it.", "The isomer shift is against a source in Pt, from the density at the nucleus by a straight line that is fitted to the measured shifts of 12 sites. It misses those by nearly a fifth of their range, so the shift isn't given as a value."]}, "run_times": {"this_property": ["r²SCAN single point with electric field gradients (16 atoms, 847 k-points): 1.7 min on 16 vCPUs (Intel Xeon).", "r²SCAN single point with electric field gradients on a coarser k-mesh as a check (16 atoms, 400 k-points): 3.1 min on 4 vCPUs (Intel Xeon).", "r²SCAN single point (16 atoms, 768 k-points): 1.9 min on 16 vCPUs (Intel Xeon).", "Together these used 70 vCPU-minutes."]}}